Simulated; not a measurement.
{"material": "amorphous Lu₁O₁.₀₉N₀.₂₇ on 4H-SiC", "family": "amorphous insulators on GaN and silicon carbide", "design": {"channel": "4H-SiC", "host": "Lu", "guest": null, "share": 0.2, "nitrogen": 0.2}, "what": "one cell of amorphous Lu₁O₁.₀₉N₀.₂₇", "formula": "Lu44N12O48", "method": "Quenched from the melt with the learned potential PET-MAD, which also gave the vibrations, and relaxed with its cell in r²SCAN (our DFT code). The gap with vibrations is from one snapshot, so its difference from the gap at rest is noisy. A gap is at Γ. It passes over one filled level for every 20 anions, and up to as many empty ones that are spread over fewer than ten atoms. The optical permittivity is from r²SCAN in VASP.", "check_against_measurements": {"summary": "Barriers for holes were compared with 18 photoemission values from three groups, mostly of simple oxides on GaN. A change of insulator within one group's values was 0.63 eV off, against 1.03 eV for predicting no change, but among the metal oxides alone it was hardly better than predicting no change. Barriers for electrons failed the same check (1.6 eV off, no better than no change), and oxynitrides, the interface's own dipole and the other properties are unchecked.", "properties": {"barrier for holes": {"bar": "missed, with an error in a change of 0.63 eV, where 0.5 was allowed and predicting no change gives 1.03", "least_change_taken_as_resolved": "0.65 eV"}}, "failed": {"barrier for electrons": "an error in a change of 1.63 eV, against a bar of 0.50 and 1.60 for predicting no change"}}, "known_limit": "Against 12 measured cases on GaN and SiC, ten of this method's conduction edges were within about 0.8 eV, as often high as low. MgO's was about 3 eV too low, and that of an oxide of Al and Ti 1.5 eV too high. So a change in the barrier for electrons between insulators was no better than predicting none.", "caveats": ["By our own rule, a cell is partly crystallised if its cations' strongest Bragg peak is over half a perfect crystal's. Glassy ones have 0.15 to 0.4 of it, and some lie between.", "The hybrid's gaps of these glasses can miss those of real films by about 2 eV either way. Silica's is 9.9 eV against a measured 8.9 (Afanas'ev and Stesmans, 2000), and MgO's barriers on GaN are 2.3 eV for holes and 0.1 for electrons, against a measured 1.2 and 2.8 (Supardan and colleagues, 2019)."], "quench_ps": 14.1, "partly_crystallised": false, "density_g_cm3": 9.34, "optical_permittivity_zz": 4.237, "gap_ev": {"r2scan": 2.275, "hse06": 3.06, "dielectric_dependent_pbe0": 3.671, "dielectric_dependent_pbe0_with_vibrations": 3.593}, "cations": {"Lu": {"anions_around": 5.636, "median_bond_angstrom": 2.234}}, "largest_force_left_ev_angstrom": 0.021, "structure_from_learned_potential": {"lattice_angstrom": [[11.506, 0.0, 0.0], [0.0, 11.506, 0.0], [0.0, 0.0, 11.506]], "sites_fractional": [["O", 0.8807, 0.9619, 0.3601], ["O", 0.9404, 0.6975, 0.0344], ["Lu", 0.7122, 0.3954, 0.5435], ["O", 0.1901, 0.58, 0.2102], ["Lu", 0.7773, 0.5156, 0.3051], ["Lu", 0.4405, 0.0208, 0.7855], ["O", 0.3558, 0.4162, 0.9356], ["O", 0.6154, 0.7793, 0.1776], ["Lu", 0.9738, 0.8806, 0.9907], ["O", 0.3589, 0.7274, 0.9819], ["O", 0.2724, 0.0145, 0.369], ["Lu", 0.03, 0.6391, 0.88], ["Lu", 0.9755, 0.9463, 0.7298], ["Lu", 0.605, 0.1931, 0.2506], ["O", 0.0953, 0.2709, 0.9146], ["Lu", 0.4018, 0.2338, 0.9804], ["Lu", 0.7541, 0.4768, 0.8328], ["N", 0.6267, 0.5677, 0.4054], ["Lu", 0.2487, 0.874, 0.9225], ["O", 0.9641, 0.461, 0.2239], ["Lu", 0.9518, 0.1104, 0.2833], ["Lu", 0.5071, 0.4228, 0.36], ["Lu", 0.7097, 0.9489, 0.8813], ["Lu", 0.6103, 0.9119, 0.5763], ["O", 0.6678, 0.2037, 0.5711], ["Lu", 0.2219, 0.6551, 0.3803], ["O", 0.3796, 0.5599, 0.4218], ["O", 0.8781, 0.4623, 0.4713], ["Lu", 0.9774, 0.8387, 0.4604], ["O", 0.9429, 0.6991, 0.5725], ["O", 0.9831, 0.0545, 0.9005], ["Lu", 0.2471, 0.7042, 0.705], ["O", 0.2867, 0.3609, 0.683], ["Lu", 0.2681, 0.9341, 0.5665], ["O", 0.9191, 0.1142, 0.6668], ["O", 0.234, 0.7602, 0.5361], ["Lu", 0.0211, 0.3818, 0.3809], ["Lu", 0.2794, 0.4153, 0.5147], ["O", 0.3185, 0.0577, 0.9339], ["O", 0.8459, 0.841, 0.8217], ["O", 0.6892, 0.55, 0.6618], ["Lu", 0.9896, 0.5239, 0.6148], ["Lu", 0.4765, 0.8693, 0.0994], ["N", 0.9356, 0.2081, 0.4331], ["Lu", 0.4852, 0.2053, 0.5511], ["O", 0.7908, 0.3389, 0.7154], ["N", 0.3713, 0.8131, 0.2485], ["Lu", 0.73, 0.9335, 0.2429], ["N", 0.3281, 0.8722, 0.7428], ["O", 0.0436, 0.334, 0.6808], ["N", 0.084, 0.776, 0.3223], ["N", 0.1812, 0.2784, 0.4287], ["Lu", 0.0115, 0.3762, 0.0584], ["Lu", 0.2846, 0.1907, 0.3026], ["O", 0.1257, 0.5182, 0.4753], ["O", 0.0027, 0.1962, 0.1251], ["N", 0.4524, 0.2275, 0.3636], ["Lu", 0.0681, 0.1841, 0.56], ["Lu", 0.4518, 0.4082, 0.7532], ["Lu", 0.503, 0.7226, 0.8403], ["O", 0.1306, 0.5624, 0.7391], ["O", 0.516, 0.797, 0.4563], ["O", 0.7555, 0.132, 0.8875], ["Lu", 0.5349, 0.6149, 0.5654], ["Lu", 0.0118, 0.6496, 0.2015], ["N", 0.0958, 0.809, 0.8375], ["O", 0.6013, 0.3815, 0.8702], ["O", 0.8717, 0.3613, 0.9464], ["O", 0.622, 0.0208, 0.7298], ["O", 0.6771, 0.3458, 0.3381], ["Lu", 0.1795, 0.4012, 0.82], ["O", 0.269, 0.217, 0.1173], ["Lu", 0.1463, 0.1183, 0.0144], ["Lu", 0.3004, 0.5626, 0.0689], ["O", 0.1247, 0.5108, 0.981], ["Lu", 0.4594, 0.9589, 0.3637], ["N", 0.5027, 0.4003, 0.561], ["Lu", 0.8036, 0.0859, 0.5126], ["O", 0.8928, 0.5861, 0.7757], ["O", 0.7234, 0.5157, 0.1249], ["O", 0.636, 0.6252, 0.9319], ["Lu", 0.7529, 0.692, 0.0805], ["O", 0.5443, 0.01, 0.1999], ["O", 0.4582, 0.527, 0.1767], ["Lu", 0.6519, 0.2136, 0.7649], ["O", 0.608, 0.7645, 0.689], ["O", 0.8352, 0.69, 0.2528], ["O", 0.5443, 0.2738, 0.0943], ["N", 0.4612, 0.2098, 0.7744], ["Lu", 0.2024, 0.8924, 0.2435], ["O", 0.8109, 0.9019, 0.5884], ["N", 0.8013, 0.9365, 0.0599], ["Lu", 0.7948, 0.7208, 0.6817], ["O", 0.5341, 0.8972, 0.919], ["O", 0.4389, 0.0179, 0.5611], ["Lu", 0.9328, 0.2426, 0.8038], ["O", 0.4096, 0.605, 0.7229], ["O", 0.646, 0.0091, 0.4121], ["N", 0.134, 0.9371, 0.0767], ["Lu", 0.509, 0.6812, 0.302], ["O", 0.7788, 0.1245, 0.2163], ["Lu", 0.575, 0.4535, 0.0464], ["Lu", 0.8425, 0.1235, 0.0414], ["O", 0.0844, 0.9771, 0.5702]]}, "structure_after_r2scan": {"lattice_angstrom": [[11.677, -0.084, -0.129], [-0.084, 11.461, -0.008], [-0.129, -0.008, 11.472]], "sites_fractional": [["O", 0.8775, 0.9612, 0.3608], ["O", 0.9391, 0.6949, 0.0337], ["Lu", 0.7109, 0.3961, 0.5452], ["O", 0.1907, 0.5861, 0.2068], ["Lu", 0.7747, 0.5166, 0.3082], ["Lu", 0.4403, 0.0193, 0.786], ["O", 0.3543, 0.4167, 0.9348], ["O", 0.6162, 0.7786, 0.1768], ["Lu", 0.9734, 0.88, 0.9915], ["O", 0.3564, 0.7238, 0.9744], ["O", 0.2724, 0.013, 0.3671], ["Lu", 0.0309, 0.6403, 0.8798], ["Lu", 0.9727, 0.944, 0.73], ["Lu", 0.6067, 0.1942, 0.2474], ["O", 0.0937, 0.271, 0.9139], ["Lu", 0.4002, 0.2343, 0.9799], ["Lu", 0.7569, 0.4775, 0.8352], ["N", 0.6256, 0.5691, 0.4042], ["Lu", 0.2469, 0.8744, 0.9228], ["O", 0.9659, 0.4598, 0.2247], ["Lu", 0.9527, 0.108, 0.2854], ["Lu", 0.5055, 0.4211, 0.3577], ["Lu", 0.7094, 0.9464, 0.8797], ["Lu", 0.6107, 0.9127, 0.5772], ["O", 0.6693, 0.2046, 0.5717], ["Lu", 0.2207, 0.6502, 0.3828], ["O", 0.3796, 0.5599, 0.4184], ["O", 0.8774, 0.46, 0.4721], ["Lu", 0.9782, 0.8389, 0.4579], ["O", 0.9431, 0.7024, 0.5734], ["O", 0.9793, 0.0549, 0.9015], ["Lu", 0.2523, 0.7018, 0.7054], ["O", 0.2841, 0.3605, 0.6844], ["Lu", 0.2658, 0.9333, 0.5641], ["O", 0.9215, 0.1142, 0.6668], ["O", 0.2393, 0.7578, 0.5359], ["Lu", 0.0192, 0.3803, 0.383], ["Lu", 0.2821, 0.4129, 0.5154], ["O", 0.318, 0.0578, 0.9355], ["O", 0.8441, 0.8395, 0.8219], ["O", 0.6889, 0.5504, 0.6611], ["Lu", 0.9909, 0.526, 0.6148], ["Lu", 0.4798, 0.8704, 0.0968], ["N", 0.9381, 0.2064, 0.4343], ["Lu", 0.4894, 0.2018, 0.5466], ["O", 0.7893, 0.3391, 0.7182], ["N", 0.3756, 0.8176, 0.2431], ["Lu", 0.728, 0.935, 0.2428], ["N", 0.3223, 0.8748, 0.7426], ["O", 0.0412, 0.3362, 0.6808], ["N", 0.0862, 0.7767, 0.3243], ["N", 0.1815, 0.276, 0.4292], ["Lu", 0.015, 0.3764, 0.0593], ["Lu", 0.2833, 0.1892, 0.302], ["O", 0.1267, 0.5161, 0.4776], ["O", 0.0069, 0.1958, 0.1281], ["N", 0.4539, 0.2206, 0.3592], ["Lu", 0.0695, 0.1834, 0.5635], ["Lu", 0.4507, 0.4056, 0.7522], ["Lu", 0.505, 0.7211, 0.8409], ["O", 0.1312, 0.5646, 0.7409], ["O", 0.5149, 0.7972, 0.456], ["O", 0.7531, 0.1321, 0.8918], ["Lu", 0.5357, 0.616, 0.5645], ["Lu", 0.0107, 0.6487, 0.2016], ["N", 0.0909, 0.8132, 0.8394], ["O", 0.6021, 0.3857, 0.8699], ["O", 0.8761, 0.3662, 0.9461], ["O", 0.6199, 0.0226, 0.7308], ["O", 0.6752, 0.3459, 0.3414], ["Lu", 0.1797, 0.4024, 0.8207], ["O", 0.2697, 0.2181, 0.1171], ["Lu", 0.1461, 0.1185, 0.0146], ["Lu", 0.2994, 0.5632, 0.0668], ["O", 0.1267, 0.5108, 0.9807], ["Lu", 0.4592, 0.961, 0.3617], ["N", 0.4988, 0.3981, 0.56], ["Lu", 0.8036, 0.0876, 0.5133], ["O", 0.8941, 0.5861, 0.7725], ["O", 0.7209, 0.5157, 0.1269], ["O", 0.6361, 0.6282, 0.934], ["Lu", 0.7541, 0.6945, 0.0828], ["O", 0.5478, 0.0108, 0.198], ["O", 0.4554, 0.5286, 0.1741], ["Lu", 0.6496, 0.2146, 0.7692], ["O", 0.6088, 0.765, 0.6909], ["O", 0.839, 0.6893, 0.255], ["O", 0.5417, 0.2776, 0.0947], ["N", 0.4606, 0.2098, 0.7798], ["Lu", 0.2058, 0.8888, 0.2408], ["O", 0.8089, 0.9033, 0.59], ["N", 0.801, 0.9324, 0.0605], ["Lu", 0.7945, 0.7204, 0.679], ["O", 0.5351, 0.8963, 0.917], ["O", 0.4382, 0.0148, 0.5612], ["Lu", 0.9325, 0.244, 0.8034], ["O", 0.4113, 0.6045, 0.7215], ["O", 0.6462, 0.0099, 0.4127], ["N", 0.1346, 0.9371, 0.0754], ["Lu", 0.506, 0.6814, 0.3005], ["O", 0.7805, 0.1259, 0.2161], ["Lu", 0.5722, 0.458, 0.0455], ["Lu", 0.8469, 0.1196, 0.0425], ["O", 0.0842, 0.9767, 0.5703]]}, "run_times": ["r²SCAN and HSE06 on the channel's crystal in our DFT code (8 atoms): 8 s on 16 vCPUs (Intel Xeon).", "melt, quench and vibrations of the glass with PET-MAD, 6 runs (104 atoms): 1,142 to 2,724 s each on 4 vCPUs (AMD EPYC, Intel Xeon).", "r²SCAN relaxation of the glass in our DFT code, 6 runs (104 atoms): 261 to 567 s each on 16 vCPUs (AMD EPYC, Intel Xeon).", "levels of the glass in our DFT code, once with HSE06 and twice with dielectric-dependent PBE0, 6 runs (104 atoms): 663 to 1,160 s each on 16 vCPUs (AMD EPYC, Intel Xeon).", "melt and quench of the insulator on the channel with PET-MAD, 10 runs (276 atoms): 730 to 1,706 s each on 16 vCPUs (AMD EPYC, Intel Xeon).", "r²SCAN relaxation of the stack in our DFT code, 10 runs (372 atoms): 313 to 603 s each on 16 vCPUs (AMD EPYC, Intel Xeon)."]}